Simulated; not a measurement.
{"formula": "LaPt3Au9", "space_group": "C2/m", "property": "orbital make-up of the electronic states", "method": {"name": "r²SCAN, with Löwdin's projections of the states", "program": "our DFT code", "known_error": "In our tests on 61 crystals, our DFT code and VASP agreed within 0.05 eV on a centre and 1 point on a share nine times in ten, but another choice of orbitals often changes a share by 10 to 60% of itself, and typically moves a centre by 0.1 eV, or by 0.3 for an early metal's d and 0.7 for a metal's p."}, "notes": ["Our DFT code projects the states on free atoms' orbitals, made orthogonal by Löwdin's method, and our own script averages over energy, so counts and shares are approximate.", "A shell's centre is the mean energy of the middle 80% of its filled states, over all its element's atoms, and its marks are the means around their 10% and 90% points. Its count includes its share of the bonds, so a formally empty shell has one too.", "Energies are from the Fermi level, and states are counted down to −12 eV, or −17 for La 5d. A shell may have gaps between its marks, so its centre is a mean and needn't be a level. Weight in a distant band can pull a mark far out, and the centre too.", "Densities of states are of both spins, and are converged to about 5%, except beside narrow peaks and in dips. Those at the Fermi level are averaged over about 0.1 eV, so beside a steep edge they take in its tail.", "The d shell of La is wide enough to take in part of the neighbours' states, so its weight in the filled states and at the Fermi level can be too high.", "The f shell of La is empty in the free atom, so its count is mixed in from other states, and its weight in the filled states and at the Fermi level depends much on the projection.", "These states are calculated without spin–orbit coupling, which would split Au 5d and Pt 5d."], "caution": "Some of these results are doubtful; see the notes after them.", "structure": {"cell": {"a": 5.689, "b": 13.029, "c": 7.101, "beta": 112.06}, "sites": [["La", "2a", 0, 0, 0], ["Pt", "2c", 0, 0, 0.5], ["Pt", "4e", 0.25, 0.25, 0], ["Au", "2d", 0, 0.5, 0.5], ["Au", "8j", 0.1084, 0.3912, 0.2162], ["Au", "8j", 0.1531, 0.1716, 0.3374]], "relaxed_in": "r²SCAN", "starting_structure": "a calculated one from the Alexandria database"}, "values": {"filled_shells": {"La 5d": {"electrons_per_atom": 1.9, "centre_eV": -3.88, "lower_mark_eV": -6.5, "upper_mark_eV": -1.0}, "La 4f": {"electrons_per_atom": 0.2, "centre_eV": -2.67, "lower_mark_eV": -5.4, "upper_mark_eV": -0.5}, "Pt 5d": {"electrons_per_atom": 9.1, "centre_eV": -2.91, "lower_mark_eV": -5.8, "upper_mark_eV": -1.0}, "Au 5d": {"electrons_per_atom": 9.7, "centre_eV": -4.29, "lower_mark_eV": -6.1, "upper_mark_eV": -2.1}}, "states_at_the_fermi_level_per_eV_per_atom": 0.26, "mean_states_per_eV_per_atom_in_ranges_from_the_fermi_level": {"−1.5 to 0 eV": 0.61, "−0.3 to 0 eV": 0.26, "0 to 0.3 eV": 0.31, "0 to 1.5 eV": 0.37}, "shares_at_the_fermi_level_percent": {"Pt 5d": 27, "Au 5d": 20, "La 5d": 7, "La 4f": 1, "the rest": 45}, "states_at_the_fermi_level_per_eV_per_atom_of_its_element": {"La 5d": 0.25, "La 4f": 0.043, "Pt 5d": 0.3, "Au 5d": 0.077}}, "ground_state": {"method": "r²SCAN", "program": "our DFT code", "energy_above_hull_meV_per_atom": 49, "magnetic_order": "none"}, "notes_on_the_results": {"notes": ["Within 1.5 eV of the Fermi level the density of states, per eV and atom and averaged over about 0.1 eV, is highest (1.23) at the lower end of that range. Within 1.5 eV of the Fermi level it is lowest (0.25) at −0.10 eV.", "The rest of the states lies in shells that aren't named, such as most elements' outer s, or in no orbital, as between the atoms. At the Fermi level it is so large that the named shells are a poor description. Most metals' empty p shells aren't projected on, so their neighbours' counts and shares take in part of that weight."]}, "run_times": {"this_property": ["Our DFT code, r²SCAN single point with density of states (13 atoms, 294 k-points, 1,960-point k-mesh for the density of states): 1.9 min on 16 vCPUs (Intel Xeon)."]}}